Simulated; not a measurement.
{"material": "amorphous SiO₂/largely crystalline HfO₂ with an oxide layer of 50% Ba and 50% Y, at 3.6×10¹⁴ cations/cm²", "family": "thinner and thicker dipole layers between amorphous silica and largely crystalline hafnia", "design": {"dopant": "Y", "codopant": "Ba", "share": 50, "cations": 4}, "added_cations_1e14_per_cm2": {"Ba": 1.81, "Y": 1.81}, "method": "Learned potentials made this structure. NEP89 quenched the two films, and PET-MAD relaxed them, and then, with every mass set to 25 u, melted the middle of the stack at 5000 K, held it at 3200 K for 4.5 ps, cooled it to 1400 K in 9 ps and then to 100 K, and relaxed it. r²SCAN at 500 eV (PAW, Γ point, dipole correction) then relaxed it for up to 12 steps, towards 0.12 eV/Å. Atoms tagged 0 stayed where the potentials put them, and those tagged 2 moved as one body. The undoped stacks' and crystalline oxides' values were calculated beforehand in the DFT code, with the same PAW files. A threshold shift is the vacuum step of a blank, which is the same stack with a layer of HfO₂, less this stack's. The blank's layer has as many cations as this one. What HSE06 adds to the blank is taken from a blank with eight. No cell was tested for whether bonds still join the silica to the hafnia.", "check_against_measurements": "At this dose the method failed its check. With La, Al and Y, mean shifts from the blank were 0.165 V off, where predicting no shift gives 0.166, though the three came out in the measured order. From the stack with no layer, which wasn't the check's zero, they were 0.05 V off. The measured values were interpolated or scaled from other doses, and the other elements and quantities are unchecked at this one. No measured shift was compared for Ba. Measured with Y alone, in other stacks: −0.14 V for 0.1 nm of its oxide, and −0.22 V for 0.7 nm (Zheng et al., IEEE Transactions on Electron Devices, 2022).", "limits": "There is no silicon channel, gate metal or fixed charge, and the layer was put at the interface by hand. The potentials have no explicit long-range electrostatics. PET-MAD's energies favour large dipoles more than r²SCAN's do, so it probably exaggerates differences between layers. The slab's free faces can set its gap. The melt's height is fixed by an assumed volume for each oxide, which the added thickness mostly repeats.", "note": "This is one small glass. Its step scatters from glass to glass by 0.6 to 1.2 V, depending on the layer, so only the mean of many is a prediction. A state's shares are as the DFT code divides it among the atoms, and another division would give other shares.", "zero_of_the_shifts": "The blank only adds HfO₂ to HfO₂, which should shift nothing, yet its vacuum step lies 0.21 ± 0.05 V from that of the stack with no layer, for an unknown cause. So the zero of these shifts is unsure by about that much, and those from the blank were mostly more negative than the measured ones.", "threshold_shift_of_all_cells_V": {"mean": -0.535, "standard_error": 0.074, "cells": 128, "mean_from_the_stack_with_no_layer": -0.322}, "r2SCAN": {"vacuum_step_hafnia_less_silica_eV": -1.167, "slab_gap_eV": 4.038, "highest_filled_state_shares": {"O": 0.94, "Si": 0.05, "Hf": 0.0, "Y": 0.0, "Ba": 0.01}, "lowest_empty_state_shares": {"O": 0.41, "Si": 0.0, "Hf": 0.57, "Y": 0.01, "Ba": 0.01}, "threshold_shift_V": -0.699, "largest_force_left_eV_per_angstrom": 1.507, "dopants": {"Ba": {"effective_coordination_number": 3.97, "oxygen_bond_angstrom": 2.641, "share_of_its_oxygens_on_Si": 0.67, "share_of_its_oxygens_on_Hf": 0.56}, "Y": {"effective_coordination_number": 5.57, "oxygen_bond_angstrom": 2.265, "share_of_its_oxygens_on_Si": 0.18, "share_of_its_oxygens_on_Hf": 0.82}}, "Si_O_Si_bridges": 44, "oxygens_on_one_Si": 8, "O_O_bonds": 0}, "structure_from_the_learned_potentials": {"cell_angstrom": [10.5, 10.5, 28.0], "elements": "O Si O O Si Si O O O O O Si O Si O Si O O Si O O O O Si Si O Si O Si O Si O O O Si Si O O Si O O O Si O Si O Si Si Si O O O Si Si O O O Si O O O O O O O Si O O O O O O O O O Hf Hf O O O O O O O O Hf O O O O O O O Hf O O O O O O Hf Hf O O O O Hf O Hf Hf O O O Hf Hf O O O O Hf O O O Hf O Hf O O O Hf Hf Hf O Hf O Hf O Hf Hf Hf Hf O O Hf O Y Ba Y Ba O O O O", "tags": "100000110010011000101101101111001010101110010001001100001110001000001010212211122222122112221212211112211111122111121221112122222222221111221111111111111", "positions_angstrom": [[8.368, 9.311, 9.602], [5.124, 1.172, 6.216], [5.323, 3.706, 8.554], [8.865, 1.651, 5.919], [7.66, 2.62, 6.438], [10.136, 1.412, 6.889], [7.978, 0.907, 12.083], [3.491, 0.275, 10.694], [8.237, 4.099, 6.185], [4.528, 6.225, 8.56], [1.314, 7.852, 12.14], [8.641, 9.618, 8.046], [7.549, 8.554, 5.194], [3.737, 0.979, 12.149], [3.228, 2.527, 11.956], [0.167, 6.698, 8.58], [8.772, 8.165, 7.344], [3.753, 8.69, 9.021], [2.805, 9.95, 9.433], [9.89, 0.076, 7.767], [9.708, 3.737, 10.414], [5.338, 1.114, 12.511], [0.75, 8.021, 7.784], [0.509, 8.571, 11.002], [3.447, 7.168, 15.419], [2.434, 0.303, 8.08], [7.244, 8.57, 10.554], [7.783, 7.755, 11.785], [2.357, 3.413, 10.897], [3.292, 4.347, 9.975], [5.025, 7.752, 8.604], [9.002, 6.321, 5.375], [6.259, 1.862, 10.266], [10.246, 2.674, 7.918], [9.527, 0.769, 11.588], [6.013, 2.256, 8.751], [10.072, 9.76, 11.741], [3.163, 4.462, 7.156], [10.369, 2.547, 9.517], [1.293, 4.188, 11.893], [6.239, 9.788, 10.963], [3.552, 1.296, 5.836], [1.809, 5.321, 6.854], [3.503, 5.794, 14.57], [9.44, 5.14, 6.404], [1.423, 5.681, 8.407], [2.34, 0.419, 6.47], [10.206, 3.634, 11.989], [8.935, 7.883, 5.735], [7.305, 10.165, 7.321], [1.399, 9.454, 9.987], [10.272, 2.021, 12.38], [4.047, 4.688, 8.548], [1.264, 8.144, 6.235], [5.156, 1.198, 7.854], [0.493, 4.634, 6.134], [6.258, 7.668, 9.628], [6.505, 0.781, 11.447], [9.642, 1.204, 10.03], [9.471, 5.82, 7.881], [0.996, 1.225, 6.064], [10.416, 8.448, 5.331], [9.407, 4.59, 12.959], [2.024, 6.709, 5.988], [6.22, 2.295, 5.726], [6.49, 9.203, 6.273], [7.465, 2.416, 8.042], [5.609, 8.139, 7.128], [10.347, 7.328, 10.048], [2.268, 9.375, 5.947], [1.458, 2.496, 9.906], [5.518, 10.246, 5.538], [4.388, 5.055, 22.756], [0.244, 8.523, 19.067], [6.873, 10.304, 20.988], [8.348, 3.304, 22.375], [9.399, 6.816, 18.63], [8.053, 6.908, 17.016], [5.499, 5.074, 19.126], [1.623, 3.301, 20.989], [4.39, 8.553, 22.752], [6.87, 3.305, 20.993], [9.595, 3.312, 20.788], [4.391, 1.554, 22.753], [0.26, 5.102, 19.163], [5.758, 5.055, 21.283], [4.348, 10.306, 20.796], [2.07, 8.09, 15.333], [8.215, 8.552, 18.979], [1.623, 6.8, 20.992], [1.948, 1.549, 22.803], [9.643, 1.556, 22.741], [2.824, 3.517, 16.872], [0.509, 5.051, 21.274], [3.058, 6.555, 16.968], [7.202, 8.555, 22.804], [1.947, 5.048, 22.804], [5.38, 10.107, 17.136], [2.939, 5.054, 19.007], [7.891, 3.2, 17.066], [1.442, 8.6, 17.253], [0.512, 8.55, 21.272], [4.344, 6.806, 20.797], [5.414, 3.392, 17.273], [5.478, 8.567, 19.175], [0.214, 10.199, 17.093], [6.704, 1.539, 17.377], [5.196, 1.532, 15.456], [6.812, 8.521, 17.56], [0.513, 1.55, 21.272], [7.203, 1.553, 22.803], [8.177, 1.52, 18.875], [7.869, 10.287, 17.08], [9.342, 10.315, 18.644], [4.067, 3.331, 18.729], [1.948, 8.552, 22.803], [2.824, 10.398, 16.718], [6.872, 6.804, 20.993], [1.625, 10.301, 20.986], [4.169, 10.319, 15.248], [8.273, 5.071, 18.786], [2.958, 8.581, 18.63], [9.641, 5.056, 22.749], [9.284, 3.28, 18.629], [9.643, 8.552, 22.744], [8.349, 6.802, 22.376], [4.343, 3.309, 20.798], [9.595, 6.805, 20.787], [7.201, 5.054, 22.806], [3.093, 3.3, 22.382], [8.349, 10.302, 22.373], [5.76, 1.553, 21.281], [9.598, 10.304, 20.787], [3.095, 10.3, 22.379], [0.396, 6.756, 17.132], [6.802, 5.096, 17.287], [5.509, 1.502, 19.061], [4.205, 6.78, 18.716], [3.095, 6.8, 22.382], [5.761, 8.554, 21.281], [4.079, 10.313, 18.676], [0.179, 1.551, 19.084], [4.614, 8.297, 15.166], [1.514, 5.052, 17.581], [5.592, 6.842, 17.293], [4.52, 3.715, 15.303], [0.881, 6.249, 13.7], [1.426, 1.624, 17.294], [7.224, 5.841, 13.073], [6.283, 4.892, 15.335], [3.203, 0.321, 13.536], [2.996, 1.566, 18.796], [0.211, 3.504, 17.15]]}, "structure_after_r2SCAN": {"cell_angstrom": [10.5, 10.5, 28.0], "elements": "O Si O O Si Si O O O O O Si O Si O Si O O Si O O O O Si Si O Si O Si O Si O O O Si Si O O Si O O O Si O Si O Si Si Si O O O Si Si O O O Si O O O O O O O Si O O O O O O O O O Hf Hf O O O O O O O O Hf O O O O O O O Hf O O O O O O Hf Hf O O O O Hf O Hf Hf O O O Hf Hf O O O O Hf O O O Hf O Hf O O O Hf Hf Hf O Hf O Hf O Hf Hf Hf Hf O O Hf O Y Ba Y Ba O O O O", "tags": "100000110010011000101101101111001010101110010001001100001110001000001010212211122222122112221212211112211111122111121221112122222222221111221111111111111", "positions_angstrom": [[8.282, 9.357, 9.609], [5.124, 1.172, 6.216], [5.323, 3.706, 8.554], [8.865, 1.651, 5.919], [7.66, 2.62, 6.438], [10.136, 1.412, 6.889], [8.017, 1.028, 12.165], [3.657, 0.342, 10.504], [8.237, 4.099, 6.185], [4.528, 6.225, 8.56], [1.313, 7.931, 12.136], [8.641, 9.618, 8.046], [7.549, 8.554, 5.194], [3.777, 0.945, 11.983], [3.03, 2.41, 12.008], [0.167, 6.698, 8.58], [8.772, 8.165, 7.344], [3.753, 8.69, 9.021], [2.824, 9.953, 9.4], [9.89, 0.076, 7.767], [9.728, 3.78, 10.349], [5.346, 1.523, 12.364], [0.75, 8.021, 7.784], [0.51, 8.618, 11.008], [3.881, 6.117, 14.405], [2.434, 0.303, 8.08], [7.241, 8.608, 10.643], [7.826, 7.735, 11.812], [2.333, 3.422, 10.912], [3.353, 4.314, 10.01], [5.025, 7.752, 8.604], [9.002, 6.321, 5.375], [6.404, 1.827, 10.218], [10.246, 2.674, 7.918], [9.556, 0.862, 11.614], [6.013, 2.256, 8.751], [10.056, 9.833, 11.746], [3.163, 4.462, 7.156], [10.386, 2.556, 9.506], [1.288, 4.281, 11.833], [6.276, 9.807, 11.256], [3.552, 1.296, 5.836], [1.809, 5.321, 6.854], [4.155, 4.77, 13.556], [9.44, 5.14, 6.404], [1.423, 5.681, 8.407], [2.34, 0.419, 6.47], [10.216, 3.745, 11.938], [8.935, 7.883, 5.735], [7.305, 10.165, 7.321], [1.43, 9.528, 10.029], [10.318, 2.122, 12.355], [4.047, 4.688, 8.548], [1.264, 8.144, 6.235], [5.156, 1.198, 7.854], [0.493, 4.634, 6.134], [6.186, 7.751, 9.728], [6.58, 0.858, 11.494], [9.611, 1.248, 10.04], [9.471, 5.82, 7.881], [0.996, 1.225, 6.064], [10.416, 8.448, 5.331], [9.29, 4.696, 12.781], [2.024, 6.709, 5.988], [6.22, 2.295, 5.726], [6.49, 9.203, 6.273], [7.465, 2.416, 8.042], [5.609, 8.139, 7.128], [10.345, 7.389, 10.02], [2.268, 9.375, 5.947], [1.472, 2.521, 9.87], [5.518, 10.246, 5.538], [4.96, 4.004, 21.834], [0.842, 7.48, 18.172], [7.444, 9.252, 20.067], [8.919, 2.253, 21.454], [9.978, 5.777, 17.731], [8.65, 5.938, 16.074], [6.057, 4.024, 18.21], [2.194, 2.25, 20.068], [4.962, 7.502, 21.831], [7.441, 2.254, 20.071], [10.167, 2.261, 19.866], [4.962, 0.502, 21.831], [0.84, 4.047, 18.228], [6.329, 4.004, 20.361], [4.92, 9.255, 19.874], [2.519, 7.048, 14.457], [8.816, 7.517, 18.102], [2.194, 5.749, 20.07], [2.52, 0.498, 21.881], [10.214, 0.505, 21.82], [3.393, 2.476, 15.938], [1.081, 4.0, 20.353], [3.616, 5.544, 16.001], [7.774, 7.504, 21.882], [2.519, 3.997, 21.883], [5.864, 8.864, 16.222], [3.491, 4.022, 18.042], [8.47, 2.172, 16.13], [2.076, 7.537, 16.428], [1.084, 7.499, 20.351], [4.916, 5.755, 19.876], [5.988, 2.381, 16.337], [6.068, 7.5, 18.295], [0.754, 9.113, 16.158], [7.277, 0.544, 16.396], [6.031, 0.35, 14.747], [7.385, 7.476, 16.71], [1.084, 0.499, 20.35], [7.775, 0.502, 21.881], [8.769, 0.49, 17.929], [8.407, 9.234, 16.17], [9.909, 9.291, 17.722], [4.626, 2.304, 17.789], [2.52, 7.501, 21.882], [3.398, 9.305, 15.918], [7.443, 5.752, 20.072], [2.197, 9.25, 20.065], [4.766, 9.28, 14.478], [8.848, 4.042, 17.828], [3.556, 7.501, 17.795], [10.213, 4.005, 21.827], [9.866, 2.246, 17.695], [10.214, 7.501, 21.822], [8.92, 5.751, 21.455], [4.914, 2.258, 19.876], [10.167, 5.754, 19.866], [7.772, 4.002, 21.884], [3.665, 2.249, 21.46], [8.92, 9.251, 21.452], [6.332, 0.502, 20.36], [10.17, 9.253, 19.866], [3.667, 9.249, 21.458], [0.947, 5.73, 16.243], [7.366, 4.052, 16.334], [6.088, 0.431, 18.1], [4.777, 5.721, 17.784], [3.666, 5.749, 21.46], [6.332, 7.503, 20.359], [4.648, 9.265, 17.797], [0.772, 0.49, 18.146], [5.039, 7.266, 14.058], [2.064, 4.009, 16.615], [6.169, 5.809, 16.364], [5.051, 2.674, 14.327], [-0.193, 6.824, 13.652], [2.0, 0.581, 16.309], [6.728, 5.546, 12.336], [6.767, 3.893, 14.407], [3.509, -0.115, 13.218], [3.564, 0.535, 17.854], [0.78, 2.446, 16.239]]}, "run_times": ["melt and quench of 2 cells with the learned potential PET-MAD, 64 runs (153 atoms): 1,870 to 5,090 s each on 4 vCPUs (AMD EPYC, Intel Xeon).", "r²SCAN relaxation, 128 runs (153 atoms): 103 to 1,250 s each on 16 vCPUs (AMD EPYC, Intel Xeon).", "HSE06 single point, 4 runs (153 atoms): 381 to 768 s each on 16 vCPUs (AMD EPYC, Intel Xeon)."]}